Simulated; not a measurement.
{"material": "amorphous SiO₂/largely crystalline HfO₂ with an oxide layer of 75% P and 25% Al", "family": "dipole layers between amorphous silica and largely crystalline hafnia", "design": {"dopant": "P", "codopant": "Al", "share": 25}, "added_cations_1e14_per_cm2": {"Al": 1.81, "P": 5.44}, "method": "Learned potentials made this structure. NEP89 quenched the two films, and PET-MAD relaxed them, and then, with every mass set to 25 u, melted the middle of the stack at 5000 K, held it at 3200 K for 4.5 ps, cooled it to 1400 K in 9 ps and then to 100 K, and relaxed it. r²SCAN at 500 eV (PAW, Γ point, dipole correction) then relaxed it for up to 12 steps, towards 0.12 eV/Å. Atoms tagged 0 stayed where the potentials put them, and those tagged 2 moved as one body. The undoped stacks' and crystalline oxides' values were calculated beforehand in the DFT code, with the same PAW files. A threshold shift is the vacuum step of a blank, which is the same stack with a layer of HfO₂, less this stack's. In trials with P alone, no chain of bonds joined the silica to the hafnia in 3 of 16 cells. The shift of such a cell is that of two separate faces with the oxide between them, and not of a bonded gate stack.", "check_against_measurements": "This method missed its check: for six elements, differences between mean shifts were 0.32 V off, where 0.25 was allowed and predicting no change gives 0.44. That supports a large change's direction, and not its size. The other quantities are unchecked. Measured with Al alone, in other stacks: +40 mV for each 10¹⁴/cm² (Suarez-Segovia et al., IEEE Electron Device Letters), and +0.12 V for 0.56 nm of its oxide (Zheng et al., IEEE Transactions on Electron Devices, 2022). No measured shift was compared for P.", "limits": "There is no silicon channel, gate metal or fixed charge, and the layer was put at the interface by hand. The potentials have no explicit long-range electrostatics. PET-MAD's energies favour large dipoles more than r²SCAN's do, so it probably exaggerates differences between layers. The slab's free faces can set its gap. The melt's height is fixed by an assumed volume for each oxide, which the added thickness mostly repeats.", "note": "This is one small glass. Its step scatters from glass to glass by 0.6 to 1.2 V, depending on the layer, so only the mean of many is a prediction. A state's shares are as the DFT code divides it among the atoms, and another division would give other shares.", "zero_of_the_shifts": "The blank only adds HfO₂ to HfO₂, which should shift nothing, yet its vacuum step lies 0.26 ± 0.05 V from that of the stack with no layer, for an unknown cause. So the zero of these shifts is unsure by about that much, and those from the blank were mostly more negative than the measured ones.", "threshold_shift_of_all_cells_V": {"mean": -0.291, "standard_error": 0.093, "cells": 126, "mean_from_the_stack_with_no_layer": -0.027}, "r2SCAN": {"vacuum_step_hafnia_less_silica_eV": -1.474, "slab_gap_eV": 3.965, "highest_filled_state_shares": {"O": 0.94, "Si": 0.0, "Hf": 0.03, "P": 0.03, "Al": 0.0}, "lowest_empty_state_shares": {"O": 0.38, "Si": 0.0, "Hf": 0.62, "P": 0.0, "Al": 0.0}, "threshold_shift_V": 0.179, "largest_force_left_eV_per_angstrom": 0.111, "dopants": {"Al": {"effective_coordination_number": 3.92, "oxygen_bond_angstrom": 1.752, "share_of_its_oxygens_on_Si": 0.12, "share_of_its_oxygens_on_Hf": 0.38}, "P": {"effective_coordination_number": 3.91, "oxygen_bond_angstrom": 1.532, "share_of_its_oxygens_on_Si": 0.17, "share_of_its_oxygens_on_Hf": 0.57}}, "Si_O_Si_bridges": 45, "oxygens_on_one_Si": 6, "O_O_bonds": 0}, "structure_from_the_learned_potentials": {"cell_angstrom": [10.5, 10.5, 30.0], "elements": "O O Si O O O O Si O O O Si O O O Si O Si Si O O O O O O O Si O Si Si O O O Si O O Si O Si O Si O O O O Si O O Si O Si O O O O Si O O Si O O Si Si O O Si Si O Si Si O O O O Hf O O O O O O O O O Hf Hf O Hf Hf O O Hf O Hf O O O Hf O Hf Hf O O O O O O Hf Hf O O O Hf Hf O O Hf O Hf O O Hf O O O Hf O O O O Hf Hf O Hf O O O Hf O O O O Hf Hf O O O P O O O O O O Al P O P O O P P O P O O Al O O O", "tags": "10001001100001100100101100100110101011111001100111110011100001001111001122121112221222121112211211212121222122111212121122221221111222112111212111111111111111111111111111", "positions_angstrom": [[6.454, 9.026, 10.04], [10.329, 9.98, 5.617], [3.38, 1.358, 6.32], [6.757, 5.049, 8.514], [0.615, 9.016, 10.102], [6.169, 8.656, 5.817], [4.841, 9.188, 7.999], [3.222, 0.576, 11.322], [3.641, 9.229, 14.227], [3.032, 5.545, 5.392], [8.821, 7.913, 5.693], [7.364, 7.682, 6.36], [7.902, 3.769, 6.545], [8.798, 7.528, 10.31], [3.394, 1.921, 10.471], [0.332, 0.782, 6.436], [10.494, 8.426, 7.726], [4.371, 2.057, 9.205], [10.331, 9.633, 8.815], [9.469, 2.91, 8.541], [8.906, 4.949, 10.405], [4.723, 3.605, 9.141], [4.407, 7.768, 12.341], [5.593, 0.966, 9.308], [10.488, 4.592, 6.837], [1.016, 7.548, 5.426], [9.964, 3.831, 9.841], [3.54, 8.05, 6.054], [9.413, 3.357, 6.981], [5.324, 6.542, 11.775], [10.038, 3.802, 13.535], [0.295, 0.471, 8.039], [10.36, 2.852, 11.076], [10.304, 8.426, 6.095], [6.889, 6.755, 11.512], [1.853, 0.997, 6.0], [0.993, 9.369, 11.61], [5.269, 5.488, 12.975], [3.37, 2.368, 13.397], [7.363, 3.924, 13.426], [0.31, 2.732, 12.635], [9.912, 2.078, 6.113], [6.963, 6.157, 6.057], [6.388, 4.017, 11.057], [0.793, 4.638, 9.311], [3.625, 4.202, 6.158], [1.872, 6.428, 7.558], [1.629, 0.32, 11.45], [7.849, 8.496, 9.391], [3.976, 9.866, 10.517], [5.718, 4.697, 9.738], [10.198, 9.403, 12.618], [3.558, 1.579, 7.927], [3.666, 2.724, 5.469], [4.674, 3.123, 12.849], [5.215, 9.872, 9.432], [3.641, 0.861, 12.842], [4.324, 0.111, 5.853], [2.386, 6.914, 6.074], [5.187, 4.408, 6.526], [7.48, 7.823, 7.96], [8.422, 6.259, 11.272], [4.714, 9.126, 6.398], [2.556, 3.998, 7.382], [2.064, 8.387, 12.347], [8.735, 4.729, 13.835], [5.955, 4.044, 12.655], [1.908, 2.842, 12.784], [6.7, 4.818, 6.903], [1.29, 4.928, 7.794], [8.946, 6.014, 12.794], [8.769, 9.82, 9.187], [6.446, 5.678, 24.544], [1.196, 8.432, 22.783], [3.298, 3.746, 16.491], [1.187, 5.704, 22.592], [4.583, 9.7, 19.002], [2.923, 4.437, 20.982], [9.585, 6.851, 17.144], [4.699, 8.434, 22.771], [4.698, 0.459, 22.586], [6.446, 0.428, 24.539], [10.068, 9.103, 17.895], [2.943, 5.679, 24.537], [9.948, 9.552, 23.08], [8.194, 1.715, 24.176], [2.893, 1.651, 20.475], [8.194, 6.964, 24.173], [1.175, 0.658, 20.548], [10.356, 2.071, 20.518], [2.823, 2.226, 17.747], [4.696, 1.717, 24.17], [4.694, 3.182, 22.781], [4.569, 0.713, 20.418], [9.094, 2.171, 17.895], [9.945, 8.117, 24.608], [2.252, 5.284, 16.317], [7.96, 5.815, 20.425], [6.443, 8.119, 24.595], [4.691, 5.143, 20.323], [4.695, 6.969, 24.165], [7.96, 0.765, 15.931], [6.443, 2.869, 24.604], [8.027, 10.47, 18.534], [1.191, 3.18, 22.78], [9.942, 5.675, 24.544], [8.201, 8.429, 22.783], [1.407, 5.706, 20.324], [9.941, 4.299, 23.073], [9.942, 2.867, 24.601], [5.925, 6.762, 20.156], [9.891, 4.863, 20.869], [8.239, 9.514, 20.233], [2.942, 4.3, 23.073], [10.075, 9.776, 20.949], [2.949, 8.118, 24.594], [4.519, 9.598, 16.135], [9.949, 0.426, 24.552], [9.668, 0.399, 17.046], [3.274, 6.73, 20.046], [2.943, 2.868, 24.6], [2.948, 9.551, 23.069], [8.201, 0.453, 22.595], [4.696, 5.704, 22.588], [8.556, 4.902, 18.684], [1.194, 1.715, 24.172], [2.95, 0.427, 24.537], [6.359, 9.474, 15.122], [5.42, 0.722, 16.952], [6.484, 4.42, 20.943], [6.851, 1.564, 17.894], [6.445, 4.3, 23.075], [8.192, 3.175, 22.78], [1.192, 6.966, 24.172], [6.772, 3.517, 17.259], [6.23, 1.341, 14.144], [8.193, 5.703, 22.591], [9.964, 3.454, 19.206], [8.422, 7.633, 19.943], [3.04, 9.555, 21.022], [1.191, 0.457, 22.591], [6.289, 9.548, 20.971], [6.452, 9.552, 23.07], [4.544, 8.282, 20.31], [8.677, 5.07, 15.381], [8.177, 10.333, 13.605], [4.082, 7.78, 16.63], [0.189, 7.715, 17.72], [3.212, 2.545, 14.972], [0.794, 1.545, 16.386], [0.681, 7.183, 19.082], [6.686, 5.996, 17.184], [1.319, 7.828, 16.707], [4.838, 5.969, 10.311], [8.431, 5.599, 17.002], [5.856, 4.726, 17.133], [10.166, 10.042, 15.088], [3.243, 8.078, 13.35], [4.743, 4.632, 18.263], [1.138, 4.383, 18.899], [1.956, 1.064, 17.27], [9.727, 10.413, 13.709], [2.789, 6.913, 14.201], [7.048, 0.284, 14.731], [5.959, 1.834, 19.624], [5.032, 4.586, 15.857], [2.675, 6.935, 16.028], [2.743, 10.467, 16.601], [10.224, 1.288, 13.244], [1.158, 0.489, 18.484]]}, "structure_after_r2SCAN": {"cell_angstrom": [10.5, 10.5, 30.0], "elements": "O O Si O O O O Si O O O Si O O O Si O Si Si O O O O O O O Si O Si Si O O O Si O O Si O Si O Si O O O O Si O O Si O Si O O O O Si O O Si O O Si Si O O Si Si O Si Si O O O O Hf O O O O O O O O O Hf Hf O Hf Hf O O Hf O Hf O O O Hf O Hf Hf O O O O O O Hf Hf O O O Hf Hf O O Hf O Hf O O Hf O O O Hf O O O O Hf Hf O Hf O O O Hf O O O O Hf Hf O O O P O O O O O O Al P O P O O P P O P O O Al O O O", "tags": "10001001100001100100101100100110101011111001100111110011100001001111001122121112221222121112211211212121222122111212121122221221111222112111212111111111111111111111111111", "positions_angstrom": [[6.481, 9.021, 10.036], [10.329, 9.98, 5.617], [3.38, 1.358, 6.32], [6.757, 5.049, 8.514], [0.704, 8.992, 10.034], [6.169, 8.656, 5.817], [4.841, 9.188, 7.999], [3.28, 0.584, 11.326], [3.895, 9.16, 14.205], [3.032, 5.545, 5.392], [8.821, 7.913, 5.693], [7.364, 7.682, 6.36], [7.902, 3.769, 6.545], [8.863, 7.503, 10.254], [3.474, 1.927, 10.486], [0.332, 0.782, 6.436], [10.494, 8.426, 7.726], [4.404, 2.05, 9.188], [10.331, 9.633, 8.815], [9.469, 2.91, 8.541], [8.949, 4.897, 10.358], [4.723, 3.605, 9.141], [4.531, 7.746, 12.265], [5.634, 0.966, 9.26], [10.488, 4.592, 6.837], [1.016, 7.548, 5.426], [10.012, 3.786, 9.826], [3.54, 8.05, 6.054], [9.413, 3.357, 6.981], [5.398, 6.493, 11.728], [10.1, 3.719, 13.43], [0.295, 0.471, 8.039], [10.422, 2.759, 11.011], [10.304, 8.426, 6.095], [6.945, 6.698, 11.378], [1.853, 0.997, 6.0], [1.125, 9.345, 11.526], [5.392, 5.457, 12.941], [3.414, 2.358, 13.396], [7.436, 3.823, 13.347], [0.377, 2.634, 12.565], [9.912, 2.078, 6.113], [6.963, 6.157, 6.057], [6.423, 3.966, 11.014], [0.829, 4.613, 9.31], [3.625, 4.202, 6.158], [1.872, 6.428, 7.558], [1.68, 0.329, 11.38], [7.871, 8.482, 9.39], [4.03, 9.879, 10.515], [5.733, 4.674, 9.728], [10.306, 9.303, 12.497], [3.558, 1.579, 7.927], [3.666, 2.724, 5.469], [4.724, 3.087, 12.828], [5.254, 9.875, 9.421], [3.651, 0.835, 12.864], [4.324, 0.111, 5.853], [2.386, 6.914, 6.074], [5.187, 4.408, 6.526], [7.48, 7.823, 7.96], [8.482, 6.22, 11.19], [4.714, 9.126, 6.398], [2.556, 3.998, 7.382], [2.236, 8.456, 12.302], [8.805, 4.647, 13.7], [6.014, 3.985, 12.614], [1.962, 2.796, 12.741], [6.7, 4.818, 6.903], [1.29, 4.928, 7.794], [8.993, 5.961, 12.707], [8.784, 9.818, 9.216], [6.751, 5.372, 24.194], [1.501, 8.126, 22.434], [3.32, 3.797, 16.496], [1.492, 5.399, 22.242], [4.891, 9.52, 18.468], [3.196, 4.154, 20.644], [9.814, 6.682, 16.96], [5.005, 8.128, 22.422], [5.003, 0.153, 22.237], [6.751, 0.122, 24.19], [10.058, 8.916, 17.879], [3.248, 5.374, 24.188], [10.254, 9.246, 22.731], [8.499, 1.409, 23.826], [3.183, 1.326, 20.186], [8.5, 6.658, 23.824], [1.424, 0.427, 20.197], [10.671, 1.874, 20.14], [2.884, 2.101, 17.576], [5.001, 1.411, 23.82], [5.0, 2.877, 22.431], [4.889, 0.454, 20.091], [9.28, 2.054, 17.623], [10.251, 7.811, 24.258], [2.287, 5.32, 16.183], [8.216, 5.578, 20.139], [6.749, 7.814, 24.246], [4.978, 4.888, 20.085], [5.0, 6.663, 23.815], [8.114, 0.738, 15.712], [6.748, 2.563, 24.255], [8.162, 10.408, 18.257], [1.497, 2.874, 22.431], [10.248, 5.369, 24.194], [8.507, 8.123, 22.433], [1.714, 5.486, 20.028], [10.246, 3.993, 22.724], [10.247, 2.561, 24.251], [6.201, 6.502, 19.865], [10.198, 4.608, 20.527], [8.546, 9.282, 19.827], [3.247, 3.994, 22.724], [10.362, 9.528, 20.612], [3.254, 7.813, 24.245], [4.747, 9.513, 16.216], [10.254, 0.121, 24.203], [9.817, 0.24, 16.85], [3.545, 6.469, 19.741], [3.248, 2.562, 24.251], [3.254, 9.246, 22.72], [8.506, 0.147, 22.246], [5.002, 5.398, 22.238], [8.772, 4.686, 18.403], [1.499, 1.41, 23.823], [3.255, 0.122, 24.188], [6.554, 9.356, 15.124], [5.577, 0.804, 16.723], [6.783, 4.152, 20.619], [7.058, 1.566, 17.622], [6.751, 3.994, 22.725], [8.497, 2.87, 22.431], [1.498, 6.66, 23.822], [6.919, 3.475, 16.88], [6.303, 1.136, 13.928], [8.498, 5.397, 22.242], [10.267, 3.295, 18.86], [8.63, 7.384, 19.617], [3.444, 9.233, 20.634], [1.496, 0.151, 22.242], [6.548, 9.297, 20.562], [6.757, 9.246, 22.72], [4.828, 8.02, 19.75], [8.782, 5.008, 15.229], [8.274, 10.174, 13.463], [4.2, 7.652, 16.623], [0.334, 7.6, 17.595], [3.253, 2.611, 14.956], [0.913, 1.43, 16.132], [0.899, 7.021, 18.907], [6.811, 5.924, 16.992], [1.439, 7.91, 16.596], [4.839, 5.926, 10.301], [8.562, 5.515, 16.824], [5.974, 4.662, 16.838], [10.252, 9.864, 14.958], [3.407, 8.084, 13.299], [4.914, 4.459, 18.023], [1.462, 4.214, 18.534], [2.102, 0.952, 16.97], [9.812, 10.286, 13.585], [2.888, 6.909, 14.1], [7.158, 0.161, 14.59], [6.163, 1.732, 19.38], [5.043, 4.611, 15.647], [2.774, 6.95, 15.91], [2.949, 10.432, 16.265], [10.296, 1.186, 13.187], [1.32, 0.211, 18.126]]}, "run_times": ["melt and quench of 2 cells with the learned potential PET-MAD, 64 runs (170 atoms): 2,314 to 6,516 s each on 4 vCPUs (AMD EPYC, Intel Xeon).", "r²SCAN relaxation, 128 runs (170 atoms): 113 to 1,440 s each on 16 vCPUs (AMD EPYC, Intel Xeon).", "HSE06 single point, 3 runs (170 atoms): 576 to 967 s each on 16 vCPUs (AMD EPYC, Intel Xeon)."]}